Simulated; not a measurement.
{"formula": "C16H16N2O3", "space_group": "P-1", "property": "electric field gradients and quadrupole couplings", "method": {"name": "r²SCAN+rVV10", "program": "dft", "known_error": "In our tests on 74 crystals, 83 quadrupole couplings of various elements lay typically 10% from the measured ones, and within 25% four times in five, though small ones can be far off."}, "notes": ["The gradients are for atoms at rest. Vzz is the tensor's principal value of largest size. A coupling is the size of eQVzz/h, for the isotope's tabulated quadrupole moment Q (Stone, IAEA, INDC(NDS)-0833, 2021). A site's number counts its element's sites in the structure's order.", "Our tests had no ²H, and no ¹⁴N in a molecule. Where water or a CH₃, NH₃ or NH₄ group turns, a measured coupling is an average, and can be far smaller.", "The remaining notes are on the crystal's structure and ground state.", "In a crystal of molecules, the gap in r²SCAN+rVV10 was typically 35 to 45% narrower than by G₀W₀ in our tests."], "caution": "Some of these results are doubtful; see the notes after them.", "values": {"sites": {"C1": {"Vzz_1e21_V_per_m2": 3.27, "asymmetry": 0.29}, "C2": {"Vzz_1e21_V_per_m2": 0.7, "asymmetry": 0.84}, "C3": {"Vzz_1e21_V_per_m2": 2.92, "asymmetry": 0.12}, "C4": {"Vzz_1e21_V_per_m2": 3.89, "asymmetry": 0.29}, "C5": {"Vzz_1e21_V_per_m2": -2.47, "asymmetry": 0.8}, "C6": {"Vzz_1e21_V_per_m2": 1.83, "asymmetry": 0.44}, "C7": {"Vzz_1e21_V_per_m2": 2.07, "asymmetry": 0.3}, "C8": {"Vzz_1e21_V_per_m2": -0.7, "asymmetry": 0.55}, "C9": {"Vzz_1e21_V_per_m2": 3.94, "asymmetry": 0.28}, "C10": {"Vzz_1e21_V_per_m2": 3.08, "asymmetry": 0.11}, "C11": {"Vzz_1e21_V_per_m2": -3.63, "asymmetry": 0.04}, "C12": {"Vzz_1e21_V_per_m2": 2.2, "asymmetry": 0.27}, "C13": {"Vzz_1e21_V_per_m2": 3.45, "asymmetry": 0.25}, "C14": {"Vzz_1e21_V_per_m2": 4.66, "asymmetry": 0.05}, "C15": {"Vzz_1e21_V_per_m2": 1.47, "asymmetry": 0.87}, "C16": {"Vzz_1e21_V_per_m2": -3.3, "asymmetry": 0.69}, "H1": {"Vzz_1e21_V_per_m2": 2.9, "asymmetry": 0.06, "isotope": "2H", "quadrupole_coupling_size_MHz": 0.2, "highest_NQR_line_MHz": 0.153}, "H2": {"Vzz_1e21_V_per_m2": 2.72, "asymmetry": 0.05, "isotope": "2H", "quadrupole_coupling_size_MHz": 0.188, "highest_NQR_line_MHz": 0.144}, "H3": {"Vzz_1e21_V_per_m2": 2.73, "asymmetry": 0.07, "isotope": "2H", "quadrupole_coupling_size_MHz": 0.189, "highest_NQR_line_MHz": 0.145}, "H4": {"Vzz_1e21_V_per_m2": 2.97, "asymmetry": 0.16, "isotope": "2H", "quadrupole_coupling_size_MHz": 0.205, "highest_NQR_line_MHz": 0.162}, "H5": {"Vzz_1e21_V_per_m2": 2.93, "asymmetry": 0.07, "isotope": "2H", "quadrupole_coupling_size_MHz": 0.203, "highest_NQR_line_MHz": 0.155}, "H6": {"Vzz_1e21_V_per_m2": 2.7, "asymmetry": 0.0, "isotope": "2H", "quadrupole_coupling_size_MHz": 0.187, "highest_NQR_line_MHz": 0.14}, "H7": {"Vzz_1e21_V_per_m2": 2.82, "asymmetry": 0.04, "isotope": "2H", "quadrupole_coupling_size_MHz": 0.195, "highest_NQR_line_MHz": 0.148}, "H8": {"Vzz_1e21_V_per_m2": 2.67, "asymmetry": 0.02, "isotope": "2H", "quadrupole_coupling_size_MHz": 0.184, "highest_NQR_line_MHz": 0.139}, "H9": {"Vzz_1e21_V_per_m2": 2.9, "asymmetry": 0.05, "isotope": "2H", "quadrupole_coupling_size_MHz": 0.201, "highest_NQR_line_MHz": 0.153}, "H10": {"Vzz_1e21_V_per_m2": 2.65, "asymmetry": 0.08, "isotope": "2H", "quadrupole_coupling_size_MHz": 0.183, "highest_NQR_line_MHz": 0.141}, "H11": {"Vzz_1e21_V_per_m2": 2.9, "asymmetry": 0.09, "isotope": "2H", "quadrupole_coupling_size_MHz": 0.2, "highest_NQR_line_MHz": 0.155}, "H12": {"Vzz_1e21_V_per_m2": 2.65, "asymmetry": 0.07, "isotope": "2H", "quadrupole_coupling_size_MHz": 0.183, "highest_NQR_line_MHz": 0.14}, "H13": {"Vzz_1e21_V_per_m2": 2.78, "asymmetry": 0.11, "isotope": "2H", "quadrupole_coupling_size_MHz": 0.192, "highest_NQR_line_MHz": 0.149}, "H14": {"Vzz_1e21_V_per_m2": 2.76, "asymmetry": 0.07, "isotope": "2H", "quadrupole_coupling_size_MHz": 0.191, "highest_NQR_line_MHz": 0.147}, "H15": {"Vzz_1e21_V_per_m2": 2.77, "asymmetry": 0.08, "isotope": "2H", "quadrupole_coupling_size_MHz": 0.191, "highest_NQR_line_MHz": 0.148}, "H16": {"Vzz_1e21_V_per_m2": 2.68, "asymmetry": 0.09, "isotope": "2H", "quadrupole_coupling_size_MHz": 0.185, "highest_NQR_line_MHz": 0.143}, "O1": {"Vzz_1e21_V_per_m2": -15.8, "asymmetry": 0.16, "isotope": "17O", "quadrupole_coupling_size_MHz": 9.8, "highest_NQR_line_MHz": 2.93}, "O2": {"Vzz_1e21_V_per_m2": 17.0, "asymmetry": 0.7, "isotope": "17O", "quadrupole_coupling_size_MHz": 10.5, "highest_NQR_line_MHz": 2.93}, "O3": {"Vzz_1e21_V_per_m2": -14.4, "asymmetry": 0.33, "isotope": "17O", "quadrupole_coupling_size_MHz": 8.93, "highest_NQR_line_MHz": 2.62}, "N1": {"Vzz_1e21_V_per_m2": -6.82, "asymmetry": 0.6, "Vzz_axis": "at 89° to the line to its nearest atom, an H", "isotope": "14N", "quadrupole_coupling_size_MHz": 3.37, "highest_NQR_line_MHz": 3.03}, "N2": {"Vzz_1e21_V_per_m2": -6.93, "asymmetry": 0.18, "Vzz_axis": "at 89° to its shortest bond (to C)", "isotope": "14N", "quadrupole_coupling_size_MHz": 3.43, "highest_NQR_line_MHz": 2.72}}}, "structure": {"cell": {"a": 7.828, "b": 8.142, "c": 10.662, "alpha": 77.32, "beta": 73.07, "gamma": 78.93}, "sites": [["C", "2i", 0.0289, 0.1647, 0.0712], ["C", "2i", 0.0866, 0.5266, 0.2187], ["C", "2i", 0.0878, 0.2596, 0.5509], ["C", "2i", 0.095, 0.3868, 0.748], ["C", "2i", 0.1288, 0.3813, 0.1544], ["C", "2i", 0.1426, 0.2496, 0.6666], ["C", "2i", 0.1464, 0.1309, 0.4763], ["C", "2i", 0.1904, 0.0491, 0.106], ["C", "2i", 0.2321, 0.5864, 0.2399], ["C", "2i", 0.2584, 0.1058, 0.7039], ["C", "2i", 0.2557, 0.9844, 0.5187], ["C", "2i", 0.3116, 0.9721, 0.6338], ["C", "2i", 0.3484, 0.1486, 0.0651], ["C", "2i", 0.3902, 0.7023, 0.4974], ["C", "2i", 0.4055, 0.5101, 0.2057], ["C", "2i", 0.4495, 0.3625, 0.1455], ["H", "2i", -0.0003, 0.3698, 0.5173], ["H", "2i", 0.0491, 0.1957, 0.9633], ["H", "2i", 0.0948, 0.8923, 0.8865], ["H", "2i", 0.1221, 0.6087, 0.8567], ["H", "2i", 0.1038, 0.1395, 0.3868], ["H", "2i", 0.1598, 0.0003, 0.2132], ["H", "2i", 0.2039, 0.7011, 0.2823], ["H", "2i", 0.2263, 0.9398, 0.0549], ["H", "2i", 0.3065, 0.0978, 0.791], ["H", "2i", 0.3083, 0.6502, 0.595], ["H", "2i", 0.3948, 0.8603, 0.6701], ["H", "2i", 0.3909, 0.1873, 0.9568], ["H", "2i", 0.4079, 0.618, 0.4271], ["H", "2i", 0.4644, 0.0761, 0.0976], ["H", "2i", 0.5168, 0.5595, 0.2185], ["H", "2i", 0.522, 0.7166, 0.506], ["O", "2i", 0.2177, 0.4182, 0.7891], ["O", "2i", 0.3007, 0.8608, 0.4438], ["O", "2i", 0.3972, 0.7147, 0.8898], ["N", "2i", -0.0022, 0.6803, 0.8752], ["N", "2i", 0.3027, 0.3022, 0.1253]], "relaxed_in": "r²SCAN+rVV10", "starting_structure": "a measured one from the Crystallography Open Database"}, "ground_state": {"method": "r²SCAN+rVV10", "program": "dft", "energy_above_hull_meV_per_atom": 184, "magnetic_order": "none"}, "notes_on_the_results": {"notes": ["By Löwdin's projections, N1's p orbital along the axis of Vzz holds 1.58 electrons, and the two across it 1.24 each on average; N2's p orbital along the axis of Vzz holds 1.53 electrons, and the two across it 1.19 each on average. These counts move charge from anions to cations, so they compare only between sites with like neighbours, and to about 0.03 electron. In our tests such counts followed large changes of a gradient, but not always those of about 10%.", "Where the asymmetry is near 1, Vzz's sign and axis say little.", "The remaining notes are on the crystal's structure and ground state.", "Its volume ends 7% smaller than in the measured structure from which it began. The calculation leaves out thermal and zero-point expansion."]}, "run_times": {"this_property": ["r²SCAN+rVV10 single point with electric field gradients (74 atoms, 75 k-points): 43 s on 16 vCPUs (Intel Xeon).", "r²SCAN+rVV10 single point (74 atoms, 75 k-points): 64 s on 16 vCPUs (Intel Xeon).", "Together these used 29 vCPU-minutes."]}}